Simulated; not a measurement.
{"formula": "YInO3", "space_group": "P6_3cm", "property": "surface energy and band edges", "of": {"face": "(2 1 -3 0)", "terminations": ["half a plane of O, with 0.5 In (out of YInO) at 0.17 Å, half a plane of O at 0.35 Å, YIn0.5O2 (out of YInO3) at 0.85 Å and YInO3 at 1.54 Å beneath it as cut", "In0.5O (out of YInO3), with half a plane of O at 0.52 Å, YIn0.5O (out of YInO) at 0.69 Å, half a plane of O at 0.87 Å and YInO3 at 1.37 Å beneath it as cut"]}, "method": {"name": "r²SCAN on a slab, with HSE06 for the band edges that are marked so", "program": "dft", "known_error": "In our tests on ten faces, ionisation energies were on average 0.4 eV off in HSE06 and 0.8 in r²SCAN, and up to 1.1 and 1.7 too low (MgO), and seven faces' affinities 0.3 and 0.4 eV off on average, and up to 0.9 and 1.2; the surface energy is untested."}, "notes": ["The band edges are the crystal's own, and leave out the face's states in the gap, which either side may hold.", "The cut isn't flat, but goes round some atoms.", "The cut breaks 9.8 Y–O (2.28 to 2.40 Å) and 4.9 In–O (2.12 to 2.13 Å) bonds per nm², for the two new faces together.", "The slab's two sides differ, so its energy and stress are their means, and any pair of numbers is in the order of the terminations.", "The slab is bare and stoichiometric. A learned potential (PET-OMat) chose its cut and starting positions, from which r²SCAN relaxed it, with its middle held. A reconstruction may have been missed.", "The remaining notes are on the crystal's structure and ground state.", "The gap in r²SCAN is typically 20 to 30% too narrow, by our tests."], "caution": "The crystal's structure or ground state is in some doubt; see the notes after the results.", "structure": {"cell": {"a": 6.288, "c": 12.27}, "sites": [["Y", "2a", 0, 0, 0], ["Y", "4b", "1/3", "2/3", 0.0356], ["In", "6c", 0.3334, 0, 0.2702], ["O", "2a", 0, 0, 0.3022], ["O", "4b", "1/3", "2/3", 0.2422], ["O", "6c", 0.3059, 0, 0.0991], ["O", "6c", 0.3622, 0, 0.4397]], "relaxed_in": "r²SCAN", "starting_structure": "a measured one from the Crystallography Open Database", "slab": {"atoms": 240, "thickness_A": 16.5, "surface_cell": {"a": 12.27, "b": 16.64, "gamma": 90.0}}}, "values": {"mean_surface_energy_J_per_m2": 1.15, "ionisation_energy_eV": [5.91, 5.92], "electron_affinity_eV": [3.27, 3.29], "ionisation_energy_hse06_eV": [6.5, 6.51], "electron_affinity_hse06_eV": [2.93, 2.94], "filled_surface_states_above_valence_top_eV": 0.19, "mean_tensile_surface_stress_averaged_over_directions_N_per_m": 0.9, "outer_atoms_move_out_from_slab_middle_A": [{"O": -0.07}, {"O": {"least": -0.12, "greatest": -0.02}, "In": -0.16}]}, "ground_state": {"method": "r²SCAN", "program": "dft", "energy_above_hull_meV_per_atom": 4, "magnetic_order": "none"}, "notes_on_the_results": {"notes": ["The remaining notes are on the crystal's structure and ground state.", "Learned potentials relaxed some other structures of this formula and put them higher, and DFT didn't calculate them, so one may still be lower."]}, "run_times": {"this_property": ["The learned potential PET-OMat, first guess at the structure, which DFT may not use (30 atoms): 10 s on 4 vCPUs (Intel Xeon).", "The learned potential PET-OMat, screening and relaxations of candidate slabs, 6 runs: from 14 s (at most 128 atoms) to 6.2 min (at most 200 atoms, 1 face) on 16 vCPUs, summing to 18 min.", "r²SCAN relaxation in a fixed cell (120 atoms, 4 k-points, cell with vacuum, 5 steps): 5 s on one H100 GPU.", "r²SCAN relaxation in a fixed cell, 4 runs (cell with vacuum): from 55 s (90 atoms, 6 k-points, 5 steps) to 3.0 min (180 atoms, 4 k-points, 6 steps) on 16 vCPUs (AMD EPYC), summing to 7.7 min.", "r²SCAN relaxation in a fixed cell (60 atoms, 6 k-points, cell with vacuum, 5 steps): 85 s on 4 vCPUs (Intel Xeon 6975P-C).", "r²SCAN single point (120 atoms, 4 k-points, cell with vacuum): 4 s on one H100 GPU.", "r²SCAN single point, 6 runs: from 17 s (30 atoms, 32 k-points) to 63 s (30 atoms, 48 k-points) on 4 vCPUs, summing to 4.1 min.", "r²SCAN single point, 10 runs: from 21 s (60 atoms, 16 k-points, cell with vacuum) to 3.9 min (240 atoms, 4 k-points, cell with vacuum) on 16 vCPUs (AMD EPYC), summing to 14 min.", "r²SCAN single point with band energies, 3 runs (cell with vacuum): from 2.9 min (90 atoms, 8 k-points, bands at 14 k-points) to 9.8 min (240 atoms, 4 k-points, bands at 14 k-points) on 16 vCPUs (AMD EPYC), summing to 17 min.", "r²SCAN single point with band energies (30 atoms, 32 k-points, bands at 1 k-point): 19 s on 4 vCPUs (AMD EPYC).", "HSE06 single point with band energies (30 atoms, 32 k-points, bands at 1 k-point): 52 s on 16 vCPUs (AMD EPYC).", "HSE06 single point (120 atoms, 2 k-points, cell with vacuum): 58 min on 32 vCPUs (Intel Xeon).", "HSE06 single point, 2 runs (cell with vacuum): 9.0 min (60 atoms, 2 k-points) and 11 min (150 atoms, 1 k-point) on 16 vCPUs (AMD EPYC).", "Together these used 52 vCPU-hours and 9 s of an H100.", "These runs were for 4 cuts of its faces together."]}}